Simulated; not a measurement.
{"formula": "SrY3Ru", "space_group": "Pmma", "property": "plasma frequency and Fermi velocity", "method": {"name": "r²SCAN", "program": "The DFT code and BoltzTraP2 26.3.1", "known_error": "In our tests on 28 metals, its plasma frequencies missed the measured ones by 13% in the median and were mostly too high, most of all in the magnets Fe and FeSn, at 1.7 and 2.6 times the measured."}, "notes": ["BoltzTraP2 interpolated the bands from 777 irreducible k-points. The sums over the Fermi surface are at 300 K, without spin–orbit coupling. The plasma frequency is Drude's, unscreened. All electrons are taken to have one mean free path λ, which isn't calculated. Correlations that make electrons heavier are left out.", "These are the figures of the magnetic order that is given, and can change much with that order.", "The remaining notes are on the crystal's structure and ground state.", "r²SCAN can give a metal moments that are too large, or that the real one lacks, and can choose the wrong order."], "caution": "The crystal's structure or ground state is in some doubt; see the notes after the results.", "values": {"plasma_frequency_eV": 1.62, "rms_fermi_velocity_1e5_m_per_s": 2.05, "resistivity_times_mean_free_path_1e-16_ohm_m2": 41.6, "lowest_plasma_frequency_eV": 1.5, "highest_plasma_frequency_eV": 1.69, "resistivity_times_mean_free_path_along_best_axis_1e-16_ohm_m2": 37.5, "resistivity_times_mean_free_path_along_worst_axis_1e-16_ohm_m2": 45.1, "spin_polarisation_of_current_percent": 1}, "structure": {"cell": {"a": 6.254, "b": 7.864, "c": 6.656}, "sites": [["Sr", "2e", 0.25, 0, 0.3151], ["Y", "2f", 0.25, 0.5, 0.3404], ["Y", "4k", 0.25, 0.2577, 0.8276], ["Ru", "2b", 0, 0.5, 0]], "relaxed_in": "r²SCAN", "starting_structure": "a calculated one from the Alexandria database"}, "ground_state": {"method": "r²SCAN", "program": "dft", "energy_above_hull_meV_per_atom": 47, "magnetic_order": "ferromagnetic", "kind_of_order_is_decided_in_this_method": false}, "notes_on_the_results": {"notes": ["The plasma frequency is 1.69 eV along c, 1.65 along a and 1.50 along b, with a root mean square of 1.62.", "The resistivity times λ is 37.5 × 10⁻¹⁶ Ω m² along c, 43.0 along a and 45.1 along b, with a harmonic mean of 41.6.", "The mean plasma frequency is 1.15 eV for the majority spin and 1.14 eV for the minority spin, which add in squares. In these sums the two spins have 0.50 and 0.28 states per eV and atom, with root-mean-square velocities of 1.82 and 2.40 × 10⁵ m/s. With one relaxation time, the current's spin polarisation is 1%, in favour of the majority spin.", "The remaining notes are on the crystal's structure and ground state.", "The magnetic order is undecided, since a rougher run with opposed spins, which are slight within the atomic spheres, ended near or below parallel spins and wasn't followed up."]}, "run_times": {"this_property": ["r²SCAN single point with band energies, 7 runs (10 atoms, 256 k-points, spin-polarised): from 36 s (bands at 54 k-points) to 1.8 min (bands at 777 k-points) on 16 vCPUs (Intel Xeon), summing to 8.7 min.", "BoltzTraP2, band interpolation and Boltzmann transport, 4 runs (10 atoms): from 3 s (16 bands, 54 irreducible k-points) to 7 s (16 bands, 777 irreducible k-points) on 4 vCPUs (AMD EPYC), summing to 19 s.", "Together these used 2.3 vCPU-hours."]}}